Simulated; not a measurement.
{"step": "star-C4* → CCC* + C*", "abbreviations": {"star-C4": "three bare carbon atoms around a fourth, C4"}, "face": "CoAl(110)", "about": "Part of a survey of atoms and small clusters of C, B, Si and P, some with N or O, which a precursor or co-reactant might leave in the thermal atomic layer deposition of CoAl on itself. The slab was cut from the crystal at rev-vdW-DF2's lattice (a = 2.839 Å), and is 6.2 Å thick, with its lowest 50% of atoms held and Al and Co outermost. It's the face that NiAl and RhAl have lowest in rev-vdW-DF2, and its surface energy is 5% above that of CoAl's own lowest, (210), at the middle of the film's range of chemical potentials. In rev-vdW-DF2's tests of this slab with Cl, CO and an adatom, a finer k-mesh than the energies' moved an energy of adsorption by up to 0.02 eV (0.8%), a wider cell (where the site was the same) by 0.006 eV (0.3%), and more held layers by 0.04 eV (1.9%), where the percentages are of those energies' mean size. The clean slab has no moment in rev-vdW-DF2, but r²SCAN+rVV10 has a magnetic state that is 41 meV an atom lower, which isn't used.", "method": "Plane-wave PAW DFT in our DFT code. rev-vdW-DF2 made the structures and vibrations, from starts that learned potentials proposed, and r²SCAN+rVV10, optB88-vdW and RPBE are single points on those structures. optB88-vdW is close kin to rev-vdW-DF2, so their agreement shows little, and RPBE has no dispersion, so it binds large fragments too weakly. A star marks what is adsorbed. Each fragment is alone in its cell on a clean face, where a film that grows is crowded and rough. Energies are electronic, with no zero-point energy unless they say so. The slab is Al32Co32, with its lowest 32 atoms held, in a cell of 0.91 nm² by 20 Å, with a dipole correction. Its k-mesh is 2×2 shifted for structures and 3×3 shifted for energies, which are extrapolated from a Gaussian smearing of 0.2 eV. Each energy had a search for lower electronic states. rev-vdW-DF2's also tested for a magnet, and the other methods have spin only where it found one. Wavenumbers are with the slab held still, so by the reduced mass the stretch of a bond to one of its atoms is too low, by up to about half where that atom is much the lighter. Reactants and products are each at their lowest found, and apart, from runs that aren't among those timed here. Atoms count as bonded within 1.22 times the sum of their covalent radii plus 0.1 Å, and hollows of different stacking aren't told apart.", "search": "The learned potential PET-MAD began 18 scans and 40 guesses with the bonds half made, and refined the lowest, which it also tried at 24 other places. Another learned potential climbed from 32 copies of the lowest tops. DFT tried 2 of the lowest paths, and a lower one may exist. Moves between sites and conformers are taken to be faster than the step. One calculator jumped between all these structures, which is the likely cause of any warning on its trajectory's energy.", "known_errors": ["Against 15 barriers of small molecules on Ru, Rh, Ir and NiAl, derived from measurements (three are those of functionals that match molecular beams, one of them RPBE), the mean absolute error was 0.41 eV (46% of the mean size) in rev-vdW-DF2, 0.50 (55%) in r²SCAN+rVV10, 0.35 (39%) in optB88-vdW and 0.16 (18%) in RPBE. On average rev-vdW-DF2 put the 7 from the gas 0.56 eV (77%) too low, the 5 splittings on the surface 0.29 eV (31%) too low and the 3 recombinations 0.28 eV (22%) too high. In rev-vdW-DF2, 29 differences between them of over 0.2 eV (0.87 on average) were 58% off, and 86% had the right sign. So rev-vdW-DF2 missed our pass mark (0.2 eV and 25%, with differences under 50% off and 85% right in sign). RPBE met it. Trends between faces are barely tested. No measured case had a halogen, a precursor or a large ligand, or was on Mo or a silicide.", "No measured case had B, Si, P, a bare cluster or a C–C scission, and the error in an energy of formation grows with each atom.", "A random 162 steps were searched again on PET-MAD alone, about three times as hard and from another seed. In rev-vdW-DF2 its top was over 0.1 eV lower (about 14% of a typical barrier) in 24, and that much higher in 11. Only 10 of the lower ones were converged saddles that lead to the products, and those were at most 0.5 eV lower.", "As a test of the program alone, VASP made r²SCAN+rVV10 single points on the same structures for 1099 steps of smaller fragments without spin. Its barriers differed from our DFT code's by a mean 0.004 eV (0.6% of their mean size), and by at most 0.03."], "outcome": "The top is a saddle that was converged on DFT's forces, with a negative curvature along its mode. DFT relaxations from its two sides gave the structures before and after it. Those could stop at 0.05 eV/Å, so either may be a shelf and no true minimum.", "top_above_the_reactants_eV": {"rev-vdW-DF2": 0.59, "r²SCAN+rVV10": 0.59, "optB88-vdW": 0.58, "RPBE": 0.67, "range": "0.09 eV, 15% of their mean size (0.01 eV without RPBE)"}, "reaction_energy_eV": {"rev-vdW-DF2": -1.37, "r²SCAN+rVV10": -1.53, "optB88-vdW": -1.42, "RPBE": -1.22, "range": "0.31 eV, 22% of their mean size (0.16 eV without RPBE)", "signs": "agree"}, "rates": {"about": "By transition-state theory, at kT/h over the highest in free energy of the top and the two sides, with no tunnelling, diffusion or count of equivalent paths. Where two fragments meet, a constant is per site, and is to be multiplied by both coverages. The adsorbate's atoms vibrate harmonically on a rigid slab, with imaginary modes and those under 50 cm⁻¹ raised to that, which understates the entropy of what is loosely bound.", "°C": [200, 300, 400], "forward": {"rev-vdW-DF2_zero_point_change_to_the_top_eV": -0.05, "rev-vdW-DF2_prefactor_over_the_top_at_300_°C_per_s": "9.8e+12", "log10_rate_constant_per_s": {"rev-vdW-DF2": [7.2, 8.2, 9.0], "r²SCAN+rVV10": [7.1, 8.2, 9.0], "optB88-vdW": [7.3, 8.3, 9.1], "RPBE": [6.2, 7.5, 8.3], "range": [1.1, 0.8, 0.8], "range_without_RPBE": [0.2, 0.1, 0.1]}}, "backward": {"rev-vdW-DF2_zero_point_change_to_the_top_eV": -0.05, "rev-vdW-DF2_prefactor_over_the_top_at_300_°C_per_s": "4.8e+12", "log10_rate_constant_per_s": {"rev-vdW-DF2": [-7.7, -4.1, -1.6], "r²SCAN+rVV10": [-9.5, -5.6, -2.8], "optB88-vdW": [-8.2, -4.5, -1.9], "RPBE": [-7.1, -3.6, -1.1], "range": [2.4, 2.0, 1.7], "range_without_RPBE": [1.8, 1.5, 1.2]}}}, "in_rev-vdW-DF2": {"apart": {"star-C4*": "C to 2 Al and 2 Co (×2); C to 1 Co; C to 2 Al and 1 Co", "C*": "C to 3 Al and 2 Co", "CCC*": "C to 1 Al and 2 Co (×2); C to 1 Co"}, "along_the_path": {"before": {"eV_against_the_top_on_the_structures_mesh": -0.57, "parting_C2–C3_Å": 1.48, "bonded": "C to 2 Al and 2 Co (×2); C to 1 Co; C to 2 Al and 1 Co"}, "top": {"eV_against_the_top_on_the_structures_mesh": 0.0, "parting_C2–C3_Å": 2.01, "bonded": "C to 1 Al and 2 Co; C to 1 Al and 1 Co; C to 2 Al and 2 Co; C to 2 Al and 1 Co"}, "after": {"eV_against_the_top_on_the_structures_mesh": -1.22, "parting_C2–C3_Å": 3.36, "bonded": "C to 1 Al and 2 Co; C to 1 Al; C to 3 Al and 2 Co; C to 2 Al and 1 Co"}}, "at_the_top": {"bonds_to_the_slab_Å": {"C1–Co(s)": [1.81, 1.98], "C1–Al(s)": [2.19], "C2–Co(s)": [2.06], "C2–Al(s)": [2.34], "C3–Co(s)": [1.77, 1.81], "C3–Al(s)": [2.28, 2.37], "C4–Co(s)": [1.82], "C4–Al(s)": [2.07, 2.09]}, "own_bonds_Å": {"C1–C2": 1.41, "C2–C4": 1.41}, "bader_charge_e": -2.83, "bader_charges_e": {"C1": -0.72, "C2": -0.2, "C3": -0.91, "C4": -1.0}, "work_function_eV": {"clean": 5.0, "with_it": 5.17}, "d_band_centre_of_the_bonded_atoms_when_clean_eV": -0.72, "largest_move_of_a_slab_atom_Å": 0.28, "wavenumbers_cm-1": "416i 268 340 389 426 471 515 530 551 583 1031 1188", "structure_Å": "C1 0.00 0.00 1.11; C2 -1.28 -0.49 1.45; C3 -1.30 -2.46 1.02; C4 -2.51 0.11 1.13; Al(s) -1.30 1.21 -0.16; Co(s) 1.06 0.89 -0.06; Co(s) -0.46 -1.42 -0.20; Al(s) -3.12 -1.45 -0.10; Al(s) 0.39 -3.68 0.10; Co(s) -2.10 -3.59 -0.08; Co(s) -3.68 0.92 -0.01"}}, "doubts": ["Some of these results are doubtful; see the notes after them."], "notes_on_the_results": {"doubts": ["star-C4* has a moment, but r²SCAN+rVV10 would make the whole slab a magnet. So that method ran without spin, and its energy includes rev-vdW-DF2's change with spin, of -0.01 eV.", "star-C4* had the program's warning on its electronic state: unconfirmed state.", "CCC* has a moment, but r²SCAN+rVV10 would make the whole slab a magnet. So that method ran without spin, and its energy includes rev-vdW-DF2's change with spin, of -0.00 eV.", "CCC* had the program's warning on its electronic state: unconfirmed state."]}, "run_times": ["a search for a fragment's poses with the learned potential PET-MAD (68 atoms): 308 s on 16 vCPUs (AMD EPYC).", "a search for a step's saddles with the learned potential PET-MAD (68 atoms): 509 s on 16 vCPUs (Intel Xeon).", "rev-vdW-DF2 search for a saddle and its ends in our DFT code, with the learned potential PET-MAD choosing the steps (68 atoms): 635 s on 16 vCPUs (Intel Xeon).", "rev-vdW-DF2 relaxation of a slab in our DFT code (64 atoms): 17 s on 16 vCPUs (AMD EPYC).", "rev-vdW-DF2 single point on a slab in our DFT code, with a search for lower electronic states, 3 runs (64 to 68 atoms): 13 to 679 s each on 16 vCPUs (AMD EPYC, Intel Xeon).", "r²SCAN+rVV10 single point on a slab in our DFT code, with a search for lower electronic states, 2 runs (64 to 68 atoms): 79 to 105 s each on 16 vCPUs (AMD EPYC, Intel Xeon).", "optB88-vdW single point on a slab in our DFT code, with a search for lower electronic states, 2 runs (64 to 68 atoms): 28 to 31 s each on 16 vCPUs (AMD EPYC, Intel Xeon).", "RPBE single point on a slab in our DFT code, with a search for lower electronic states, 2 runs (64 to 68 atoms): 27 to 65 s each on 16 vCPUs (AMD EPYC, Intel Xeon).", "searches for saddles and their ends with a learned potential, and not DFT (68 atoms): 4 s on one shared H100.", "rev-vdW-DF2 force constants of an adsorbate by finite differences in our DFT code (68 atoms): 185 s on 16 vCPUs (AMD EPYC)."]}